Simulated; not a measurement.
{"formula": "RbCeTiSe4", "space_group": "P2_1/m", "property": "orbital make-up of the electronic states", "method": {"name": "r²SCAN+rVV10, with Löwdin's projections of the states", "program": "our DFT code", "known_error": "In our tests on 61 crystals, our DFT code and VASP agreed within 0.05 eV on a centre and 1 point on a share nine times in ten, but another choice of orbitals often changes a share by 10 to 60% of itself, and typically moves a centre by 0.1 eV, or by 0.3 for an early metal's d and 0.7 for a metal's p."}, "notes": ["Our DFT code projects the states on free atoms' orbitals, made orthogonal by Löwdin's method, and our own script averages over energy, so counts and shares are approximate.", "A shell's centre is the mean energy of the middle 80% of its filled states, over all its element's atoms, and its marks are the means around their 10% and 90% points. Its count includes its share of the bonds, so a formally empty shell has one too.", "Energies are from the valence-band top, and states are counted down to −12 eV, or −17 for Rb 4p, Ce 5d, Ti 3d and Se 4p. A shell may have gaps between its marks, so its centre is a mean and needn't be a level. Weight in a distant band can pull a mark far out, and the centre too.", "The shares of the highest filled and the lowest empty state are means over any states that are degenerate with them. Those within 0.3 eV can differ, since a flatter band nearby can outweigh that state.", "The rest of the states lies in shells that aren't named, such as most elements' outer s, or in no orbital, as between the atoms. Most metals' empty p shells aren't projected on, so their neighbours' counts and shares take in part of that weight.", "The d shell of Ce is wide enough to take in part of the neighbours' states, so its weight in the filled states can be too high.", "These states are calculated without spin–orbit coupling, which would split Ce 4f, Rb 4p and Se 4p.", "The remaining notes are on the crystal's structure and ground state.", "r²SCAN leaves the 4f electron of trivalent Ce at the Fermi level, which can make an insulator a metal. A partly filled 4f shell has several states in r²SCAN, and a calculation can end in one that is up to 0.1 eV per atom above the lowest.", "r²SCAN+rVV10 can choose the wrong magnetic order, or give one to a crystal that really has none."], "caution": "The crystal's structure or ground state is in some doubt; see the notes after the results.", "structure": {"cell": {"a": 6.994, "b": 6.946, "c": 9.3, "beta": 108.59}, "sites": [["Rb", "2e", 0.2342, 0.25, 0.4377], ["Ce", "2e", 0.2723, 0.25, 0.9499], ["Ti", "2e", 0.7176, 0.25, 0.82], ["Se", "2e", 0.9221, 0.25, 0.0756], ["Se", "2e", 0.9203, 0.25, 0.66], ["Se", "4f", 0.4847, 0.5096, 0.7821]], "relaxed_in": "r²SCAN+rVV10", "starting_structure": "a calculated one from the Alexandria database"}, "values": {"filled_shells": {"Rb 4p": {"electrons_per_atom": 6.0, "centre_eV": -11.03, "lower_mark_eV": -11.1, "upper_mark_eV": -11.0}, "Ce 5d": {"electrons_per_atom": 1.7, "centre_eV": null, "lower_mark_eV": null, "upper_mark_eV": -1.6}, "Ce 4f": {"electrons_per_atom": 1.2, "centre_eV": -0.19, "lower_mark_eV": -1.9, "upper_mark_eV": 0.0}, "Ti 3d": {"electrons_per_atom": 2.7, "centre_eV": -2.58, "lower_mark_eV": null, "upper_mark_eV": -1.7}, "Se 4p": {"electrons_per_atom": 4.6, "centre_eV": -2.47, "lower_mark_eV": -3.7, "upper_mark_eV": -1.4}}, "shares_within_0.3_eV_of_the_valence_band_top_percent": {"Ce 4f": 96, "Ti 3d": 2, "Se 4p": 2}, "shares_within_0.3_eV_of_the_conduction_band_bottom_percent": {"Ce 4f": 88, "Ti 3d": 7, "Se 4p": 2, "Ce 5d": 2, "the rest": 1}, "shares_of_the_highest_filled_state_percent": {"Ce 4f": 96, "Se 4p": 2, "Ti 3d": 1, "the rest": 1}, "shares_of_the_lowest_empty_state_percent": {"Ce 4f": 71, "Ti 3d": 20, "Ce 5d": 3, "Se 4p": 3, "the rest": 3}, "other_spins_edge_below_the_valence_band_top_eV": 0.81, "other_spins_edge_above_the_conduction_band_bottom_eV": 0.31, "top_and_bottom_have_opposite_spins": false}, "ground_state": {"method": "r²SCAN+rVV10", "program": "our DFT code", "energy_above_hull_meV_per_atom": 27, "magnetic_order": "ferromagnetic", "kind_of_order_is_decided_in_this_method": false}, "notes_on_the_results": {"notes": ["Part of Ce 5d lies far down, among the s bands, which pull its lower mark down to −11.4 eV, and can pull its centre too, which comes out at −3.47 eV, so neither is given as a value.", "Part of Ti 3d lies far down, among the s bands, which pull its lower mark down to −6.1 eV, so that isn't given as a value.", "The highest energy at which Rb 4p holds most of the states is −10.92 eV, and the next band begins 6.55 eV above that.", "The remaining notes are on the crystal's structure and ground state.", "The magnetic order is undecided, since the lowest states are too close to rank with confidence.", "Beside the open 4f shell of trivalent Ce, the gap in r²SCAN+rVV10 usually opens at the 4f levels, and one of this size was typically a third of HSE06's in our tests."]}, "run_times": {"this_property": ["Our DFT code, r²SCAN+rVV10 single point with density of states (14 atoms, 100 k-points, 504-point k-mesh for the density of states, spin-polarised): 3.6 min on 16 vCPUs (Intel Xeon)."]}}